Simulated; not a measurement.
{"formula": "C13H5Cl4N2S", "space_group": "P-1", "property": "band gap", "method": {"name": "HSE06, without phonons or spin–orbit coupling", "program": "dft", "known_error": ""}, "notes": ["Coordinates of k are in the reciprocal axes of the conventional cell.", "The remaining notes are on the crystal's structure and ground state.", "r²SCAN+rVV10 can choose the wrong magnetic order, or give one to a crystal that really has none."], "values": {"band_gap_eV": 1.5, "gap_type": "indirect", "valence_top_at": "zone-boundary point k = (0, 0, 0.5)", "conduction_bottom_at": "zone-boundary point k = (0.5, 0.5, 0)", "least_direct_gap_eV": 1.58, "least_direct_gap_at": "zone-boundary point k = (0.5, 0.5, 0)", "sizes_of_the_largest_moments_within_atomic_spheres_μB": {"N": 0.14}}, "structure": {"cell": {"a": 6.617, "b": 8.252, "c": 13.248, "alpha": 71.61, "beta": 84.69, "gamma": 69.69}, "sites": [["C", "2i", 0.1581, 0.3635, 0.1649], ["C", "2i", 0.1745, 0.0931, 0.6655], ["C", "2i", 0.1781, 0.2682, 0.2727], ["C", "2i", 0.1885, 0.0127, 0.7753], ["C", "2i", 0.2128, 0.2717, 0.0892], ["C", "2i", 0.2364, 0.9859, 0.5953], ["C", "2i", 0.2538, 0.0788, 0.3056], ["C", "2i", 0.2646, 0.8229, 0.8198], ["C", "2i", 0.2768, 0.9752, 0.42], ["C", "2i", 0.2879, 0.0829, 0.1216], ["C", "2i", 0.3117, 0.7951, 0.6425], ["C", "2i", 0.3082, 0.9871, 0.229], ["C", "2i", 0.3251, 0.7158, 0.7521], ["H", "2i", 0.1002, 0.5102, 0.1403], ["H", "2i", 0.1365, 0.3388, 0.3321], ["H", "2i", 0.1986, 0.3476, 0.0052], ["H", "2i", 0.3297, 0.0103, 0.063], ["H", "2i", 0.3657, 0.8402, 0.2553], ["N", "2i", 0.22, 0.0703, 0.489], ["N", "2i", 0.3537, 0.7953, 0.4406], ["S", "2i", 0.3898, 0.6582, 0.5603], ["Cl", "2i", 0.082, 0.3241, 0.6125], ["Cl", "2i", 0.1111, 0.1441, 0.8586], ["Cl", "2i", 0.2847, 0.7246, 0.9544], ["Cl", "2i", 0.4176, 0.4827, 0.8014]], "relaxed_in": "r²SCAN+rVV10", "starting_structure": "a measured one from the Crystallography Open Database"}, "ground_state": {"method": "r²SCAN+rVV10", "program": "dft", "energy_above_hull_meV_per_atom": 307, "band_gap_eV": 0.78, "magnetic_order": "antiferromagnetic"}, "notes_on_the_results": {"notes": ["The remaining notes are on the crystal's structure and ground state.", "Each spin is spread over several atoms or lies between them. The spin density's absolute value adds up to 1.34 μB per formula unit, and the moments within atomic spheres, without their signs, to 0.49. The state that counts as parallel spins has a net moment of 1.00 μB per formula unit, though part of that state's own spin density is opposed, so that its absolute value adds up to 1.33."]}, "run_times": {"this_property": ["HSE06 single point with band energies (50 atoms, 18 k-points, bands at 6 k-points, spin-polarised): 96 s on 32 vCPUs (Intel Xeon)."]}}